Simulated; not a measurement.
{"formula": "Hf3N2", "space_group": "R-3m", "property": "electric field gradients and quadrupole couplings", "method": {"name": "r²SCAN", "program": "dft", "known_error": "In our tests on 74 crystals, 83 quadrupole couplings of various elements lay typically 10% from the measured ones, and within 25% four times in five, though small ones can be far off."}, "notes": ["The gradients are for atoms at rest. Vzz is the tensor's principal value of largest size. A coupling is the size of eQVzz/h, for the isotope's tabulated quadrupole moment Q (Stone, IAEA, INDC(NDS)-0833, 2021). A site's number counts its element's sites in the structure's order.", "Spin–orbit coupling is left out, which can move the gradients at and beside Hf. In our tests it moved some heavy elements' by next to nothing, and Bi's in Bi₂Se₃ by over half."], "caution": "Some of these results are doubtful; see the notes after them.", "structure": {"cell": {"a": 3.209, "c": 23.318}, "sites": [["Hf", "3a", 0, 0, 0], ["Hf", "6c", 0, 0, 0.2205], ["N", "6c", 0, 0, 0.388]], "relaxed_in": "r²SCAN", "starting_structure": "a calculated one from the Materials Project"}, "values": {"sites": {"Hf1": {"Vzz_1e21_V_per_m2": -0.29, "asymmetry": 0.0, "isotope": "177Hf", "quadrupole_coupling_size_MHz": 23.3, "highest_NQR_line_MHz": 4.99}, "Hf2": {"Vzz_1e21_V_per_m2": -1.09, "asymmetry": 0.0, "isotope": "177Hf", "quadrupole_coupling_size_MHz": 88.8, "highest_NQR_line_MHz": 19.0}, "N": {"Vzz_1e21_V_per_m2": -0.54, "asymmetry": 0.0, "Vzz_axis": "along c", "isotope": "14N", "quadrupole_coupling_size_MHz": 0.265, "highest_NQR_line_MHz": 0.199}}}, "ground_state": {"method": "r²SCAN", "program": "dft", "energy_above_hull_meV_per_atom": 0, "magnetic_order": "none"}, "notes_on_the_results": {"notes": ["By Löwdin's projections, N's p orbital along the axis of Vzz holds 1.42 electrons, and the two across it 1.41 each on average. These counts move charge from anions to cations, so they compare only between sites with like neighbours, and to about 0.03 electron. In our tests an imbalance of under 0.2 electron followed the gradient poorly.", "At Hf1 and Hf2, a coarser mesh of k-points may change the gradient by up to a quarter, or by 0.04 × 10²¹ V/m² where it is small.", "The remaining notes are on the crystal's structure and ground state.", "Learned potentials relaxed some other structures of this formula and put them higher, and DFT didn't calculate them, so one may still be lower."]}, "run_times": {"this_property": ["r²SCAN single point with electric field gradients (5 atoms, 6,272 k-points): 11 s on 16 vCPUs (AMD EPYC).", "r²SCAN single point with electric field gradients (5 atoms, 3,200 k-points): 16 s on 4 vCPUs (AMD EPYC).", "r²SCAN single point (5 atoms, 1,350 k-points): 14 s on 4 vCPUs (AMD EPYC).", "Together these used 4.9 vCPU-minutes."]}}